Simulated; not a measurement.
{"formula": "Sc2MgCrC", "space_group": "P4/mmm", "property": "magnetocrystalline anisotropy and orbital moments", "method": {"name": "r²SCAN with spin–orbit coupling, in the projected form, by second variation, summed by tetrahedra", "program": "dft", "known_error": "On 20 ferromagnetic metals in our tests, given their measured structures and orders, it had the measured easy direction for 16 and the anisotropy constant within a factor of two for 10, but another order can reverse its sign. r²SCAN has no unique form for spins that can tilt. On 60 random magnets with small cells, in the DFT code but with smearing, older PAW data and coarser k-meshes, the spin–orbit part in its multicollinear form, which we trust less, differed from the projected form's by a median of 21%, and had the other sign for 6. In the projected form, second variation came within 10% of self-consistent runs for 56 of the 58 of those that had both."}, "notes": ["The anisotropy is for 0 K, and includes the dipolar energy. We haven't tested the orbital moments against measurements.", "The remaining notes are on the crystal's structure and ground state.", "r²SCAN puts the magnetic metals Cr, Fe and Co too low in energy beside many of their compounds, so one that has been made can seem unstable, most of all where that element is among its competing phases.", "r²SCAN can give a metal moments that are too large, or that the real one lacks, and can choose the wrong order."], "values": {"anisotropy_constant_MJ_per_m3": -0.26, "anisotropy_energy_meV_per_magnetic_atom": -0.14, "easy_plane_at_right_angles_to": "c", "direction_is_clear_of_the_k_point_error": true, "field_that_turns_it_out_of_the_plane_T": 2.3, "spin_magnetisation_T": 0.29, "orbital_moments_μB": {"spins along c": {"Sc": 0.002, "Cr": -0.008}, "spins along a": {"Sc": 0.001, "Cr": -0.015}}}, "structure": {"cell": {"a": 4.674, "c": 3.931}, "sites": [["Sc", "2e", 0, 0.5, 0.5], ["Mg", "1a", 0, 0, 0], ["Cr", "1c", 0.5, 0.5, 0], ["C", "1d", 0.5, 0.5, 0.5]], "relaxed_in": "r²SCAN", "starting_structure": "a calculated one from the Alexandria database"}, "ground_state": {"method": "r²SCAN", "program": "dft", "energy_above_hull_meV_per_atom": 91, "magnetic_order": "ferromagnetic"}, "notes_on_the_results": {"notes": ["Spin–orbit coupling is added to the collinear state by second variation. In r²SCAN the spin moments within atomic spheres are Sc −0.09, Mg −0.13, Cr 2.23, C −0.21 μB.", "The spins lie in the plane at right angles to c. Along c they cost 0.141 meV per magnetic atom more, so K = −0.264 MJ/m³, to within about 0.001 from the k-points and how they are summed.", "In meV per magnetic atom, the energy along a less that along c is made of −0.139 from spin–orbit coupling in second variation with smearing, −0.001 from removing the smearing and −0.001 from the dipolar fields between the atoms (without a sample's shape). Half the change in each element's spin–orbit energy is Sc +0.008, Mg −0.002, Cr −0.148, C +0.001. That splits what two elements cause together equally between them, and would add up to the first part if second order were exact.", "Orbital moments are means over a site's atoms, projected on orthogonalised (Löwdin) atomic orbitals, in second variation, and positive where parallel to the atom's spin.", "As a magnet it has no easy axis, and so no magnetic hardness.", "The dipolar part is summed over the spin density of the run without spin–orbit coupling. It leaves out each atom's field on itself, taking an atom to be all the points that lie nearest to it. With touching spheres as the atoms, it would be −0.027 meV per magnetic atom, in place of −0.001.", "In its projected form, r²SCAN sees the spin density only along the direction that is being tested, so a tilt of the spins away from that direction has no exchange field.", "The finest k-mesh has 3,456 points. The directions' energies are summed on it by tetrahedra, which have no smearing but converge more slowly with the k-mesh. The density, the spin and orbital moments and the elements' shares have a Gaussian smearing of 0.1 eV. The PAW data and the cutoff, of 528 eV, are the defaults of the DFT code."]}, "run_times": {"this_property": ["r²SCAN single point (5 atoms, 432 k-points, spin-polarised): 16 s on 4 vCPUs (Intel Xeon).", "NumPy and SciPy, dipolar sum over the spin density: 3 s on 4 vCPUs (Intel Xeon).", "r²SCAN single point with force-theorem magnetic anisotropy, continued from the converged state (5 atoms, 432 k-points, 3,456-point k-mesh for the non-self-consistent bands, spin-polarised): 96 s on 4 vCPUs (Intel Xeon).", "Together these used 7.7 vCPU-minutes."]}}